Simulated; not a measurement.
{"formula": "EuCo2Ga3", "space_group": "Cmcm", "property": "plasma frequency and Fermi velocity", "method": {"name": "r²SCAN", "program": "The DFT code and BoltzTraP2 26.3.1", "known_error": "In our tests on 28 metals, its plasma frequencies missed the measured ones by 13% in the median and were mostly too high, most of all in the magnets Fe and FeSn, at 1.7 and 2.6 times the measured."}, "notes": ["BoltzTraP2 interpolated the bands from 630 irreducible k-points. The sums over the Fermi surface are at 300 K, without spin–orbit coupling. The plasma frequency is Drude's, unscreened. All electrons are taken to have one mean free path λ, which isn't calculated. Correlations that make electrons heavier are left out.", "These are the figures of the magnetic order that is given, and can change much with that order.", "The remaining notes are on the crystal's structure and ground state.", "r²SCAN puts Eu's filled 4f levels too high, which narrows the gap of a compound of divalent Eu or closes it, and its volume can be 5% too small. r²SCAN puts the magnetic metals Cr, Fe and Co too low in energy beside many of their compounds, so one that has been made can seem unstable, most of all where that element is among its competing phases.", "r²SCAN can give a metal moments that are too large, or that the real one lacks, and can choose the wrong order."], "structure": {"cell": {"a": 10.044, "b": 8.05, "c": 4.954}, "sites": [["Eu", "4c", 0, 0.1606, 0.25], ["Co", "8e", 0.2913, 0, 0], ["Ga", "4c", 0, 0.5614, 0.25], ["Ga", "8g", 0.1934, 0.7739, 0.25]], "relaxed_in": "r²SCAN", "starting_structure": "a measured one from the Crystallography Open Database"}, "values": {"plasma_frequency_eV": 1.76, "rms_fermi_velocity_1e5_m_per_s": 1.73, "resistivity_times_mean_free_path_1e-16_ohm_m2": 30.3, "lowest_plasma_frequency_eV": 1.56, "highest_plasma_frequency_eV": 2.05, "resistivity_times_mean_free_path_along_best_axis_1e-16_ohm_m2": 25.2, "resistivity_times_mean_free_path_along_worst_axis_1e-16_ohm_m2": 34.8}, "ground_state": {"method": "r²SCAN", "program": "dft", "energy_above_hull_meV_per_atom": 3, "magnetic_order": "antiferromagnetic"}, "notes_on_the_results": {"notes": ["The plasma frequency is 2.05 eV along b, 1.63 along c and 1.56 along a, with a root mean square of 1.76. On their own k-mesh, these sums have 0.66 states per eV and atom at the Fermi level.", "The resistivity times λ is 25.2 × 10⁻¹⁶ Ω m² along b, 32.7 along c and 34.8 along a, with a harmonic mean of 30.3."]}, "run_times": {"this_property": ["r²SCAN single point with band energies, 8 runs (24 atoms, 216 k-points, spin-polarised): from 85 s (bands at 45 k-points) to 5.0 min (bands at 315 k-points) on 16 vCPUs (AMD EPYC), summing to 22 min.", "BoltzTraP2, band interpolation and Boltzmann transport, 4 runs (24 atoms, 44 bands): from 7 s (105 irreducible k-points) to 17 s (630 irreducible k-points) on 4 vCPUs (AMD EPYC), summing to 43 s.", "Together these used 5.9 vCPU-hours."]}}